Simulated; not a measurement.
{"formula": "MgAu2", "space_group": "Cmcm", "property": "Bader charges", "method": {"name": "r²SCAN, with Bader's analysis of the density", "program": "our DFT code", "known_error": "In our tests on over 100 crystals, our DFT code's and VASP's mean charges of an element differed by 0.01 e in the median, and by about 0.3 e at most, in perchlorates, where our DFT code's match a calculation with all the electrons."}, "notes": ["Sites are numbered by element in the order of the structure's list, and are given only where an element's atoms differ by 0.05 e or more.", "A Bader charge is not an oxidation state: in a salt it's usually smaller, and in an alloy it also counts how the atoms share the space.", "Our own script averages the atoms' charges, and gives any maximum of the density on a bond between two like atoms of a non-metal or metalloid to those atoms.", "Electrons between the atoms, as in an electride, count as an atom's unless the density has a maximum there.", "The values leave out spin–orbit coupling."], "caution": "The crystal's structure or ground state is in some doubt; see the notes after the results.", "values": {"mean_charges_e": {"Mg": 1.63, "Au": -0.82}, "charges_of_unlike_sites_e": {"Au1": -1.02, "Au2": -0.61}, "mean_basin_volumes_Å3": {"Mg": 5.7, "Au": 23.2}}, "structure": {"cell": {"a": 3.897, "b": 12.834, "c": 4.171}, "sites": [["Mg", "4c", 0, 0.094, 0.25], ["Au", "4c", 0, 0.4255, 0.25], ["Au", "4c", 0, 0.7533, 0.25]], "relaxed_in": "r²SCAN", "starting_structure": "a calculated one from the Alexandria database"}, "ground_state": {"method": "r²SCAN", "program": "our DFT code", "energy_above_hull_meV_per_atom": 4, "magnetic_order": "none"}, "notes_on_the_results": {"notes": ["The remaining notes are on the crystal's structure and ground state.", "The crystal's relaxation moved far from the starting structure."]}, "run_times": {"this_property": ["Our DFT code, r²SCAN single point with Bader charges (6 atoms, 864 k-points): 20 s on 4 vCPUs (AMD EPYC)."]}}